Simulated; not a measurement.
{"formula": "InAl3Sb4", "space_group": "P-43m", "property": "point defect", "of": {"defect": "O on Sb's site"}, "method": {"name": "r²SCAN+rVV10 supercell at one k-point, searched from several starting structures in PBEsol, corrected for its size, and set against HSE06's band edges", "program": "VASP 6.6.1, with our DFT code for the band edges and the permittivity, and pydefect 0.10.1 for the correction", "known_error": "Twenty donors' levels were 0.15 eV from measured ones on average, but the seven deeper than 0.1 eV were 0.4 off and the worst 1.4; formation energies were 0.5 eV off for Schottky and Frenkel pairs, nearly all in halides, and a like calculation of neutral oxygen vacancies was 0.8 eV off."}, "notes": ["Charges from +1 to −3 were calculated, in a supercell of 48 atoms whose images lie 10.8 Å apart. There, at one mean-value k-point, away from Γ, VASP relaxed 18 defect structures with PBEsol, and then, with r²SCAN+rVV10, the best at each charge that the defect held. A relaxation stops, often at its first step in the second functional, once it is predicted to gain under 4 meV more in the first or 8 meV in the second, and that gain is counted. One that runs out of steps may have up to 50 meV left. The size correction (after Kumagai and Oba) uses a static permittivity of 12.5.", "O₂ is taken as no richer than at 1000 K and 1 bar, and all else is at 0 K.", "The remaining notes are on the crystal's structure and ground state.", "Without spin–orbit coupling, a narrow gap in r²SCAN+rVV10 of a compound of Sb, Te, Hg or Tl can be too wide as well as too narrow.", "With spin–orbit coupling a gap in r²SCAN+rVV10 is usually too narrow, so it needn't be nearer the real one than the gap without."], "caution": "Some of these results are doubtful; see the notes after them.", "structure": {"cell": {"a": 6.245}, "sites": [["In", "1a", 0, 0, 0], ["Al", "3c", 0, 0.5, 0.5], ["Sb", "4e", 0.2582, 0.2582, 0.2582]], "relaxed_in": "r²SCAN+rVV10", "starting_structure": "an ordered model of a disordered alloy, made by putting other elements into a structure from the Materials Project or the Crystallography Open Database and relaxing it with the learned potential PET-OMat"}, "values": {"host_band_gap_eV": 1.51, "stable_charges": [1, -1], "transition_levels": [{"charges": "+1/-1", "above_valence_band_eV": 0.4, "below_conduction_band_eV": 1.11}], "formation_energy_with_fermi_level_at_valence_band_top_eV": {"+1": 2.97, "0": 3.57, "-1": 3.76, "-2": 5.51, "-3": 7.31}, "formation_energy_with_fermi_level_in_mid_gap_eV": 3.01, "growth_for_these_energies": {"favours_the_defect": "most", "chemical_potentials_from_elements_at_0_K_eV": {"O": -5.57, "Sb": -0.41}, "in_equilibrium_with": ["the phases into which the crystal would decompose, in its place", "elemental In", "solid AlSb from the Materials Project", "solid Al₂O₃ from the Materials Project"]}, "capture_of_a_carrier": {"charge_before": 1, "captures": "electron", "zero_phonon_line_eV": 0.91, "relaxation_energy_eV": 0.41, "mean_phonon_energy_meV": 21, "huang_rhys_factor": 19.7, "classical_barrier_to_nonradiative_capture_eV": 0.15, "emission_peak_if_radiative_eV": 0.5, "emission_width_at_300_K_eV": 0.35}}, "ground_state": {"method": "r²SCAN+rVV10", "program": "our DFT code", "energy_above_hull_meV_per_atom": 6, "magnetic_order": "none"}, "notes_on_the_results": {"notes": ["Aligned by the mean electrostatic potential, HSE06's valence-band top lies 0.18 eV below r²SCAN+rVV10's, and its conduction-band bottom 0.16 eV above r²SCAN+rVV10's, whose gap is 1.17 eV with the supercell's settings. These values leave out spin–orbit coupling, which narrows the ground state's gap by 0.21 eV. Unless it is said below, a deep level stays put while those edges move, so its depth changes by that edge's shift.", "The level (+1/−1) takes more than one electron at once (negative U), and there the charge 0 lies 0.20 eV higher.", "At a charge of +1, it has 2 Al at 1.83 Å and 1 In at 2.55 Å, where Sb had 3 Al at 2.68 Å and 1 In at 2.79 Å, and lies 0.7 Å off the site. At a charge of −1, it has 2 Al at 1.76 Å and 1 In at 2.80 Å, where Sb had 3 Al at 2.68 Å and 1 In at 2.79 Å, and lies 1.1 Å off the site, and one In atom has moved 1.1 Å towards the defect's site.", "At a charge of −3 it or the atoms near it can rearrange, but the best such structure that was found misses being stable by 0.53 eV where it comes nearest: it has 2 Al at 1.71 to 1.75 Å and 1 In at 2.91 Å, where Sb had 3 Al at 2.68 Å and 1 In at 2.79 Å, and lies 1.5 Å off the site, and one In atom has moved 1.4 Å towards the defect's site.", "These energies put the crystal 6 meV per atom above its competing phases of other formulas, which is within the functional's error, so it is taken as level with them, which narrows the chemical potentials' range or fixes them.", "At a charge of +1 the defect can capture an electron from the conduction-band bottom, which frees 0.91 eV. The atoms then move, by 8.0 amu^½ Å in mass-weighted distance, and give 0.41 eV to phonons, so the emission peaks at 0.50 eV. By the forces that set off that motion, the phonons' mean energy is 21 meV, and so the Huang–Rhys factor is 20. That makes the band 0.22 eV wide at half its height in the cold, and 0.35 eV at 300 K. The two states' parabolas cross 0.15 eV up, which is the classical barrier to capture without light. Any error in HSE06's gap passes into these energies. This capture is at the level (+1/0), 0.59 eV above the valence-band top and 0.91 eV below the conduction-band bottom. That isn't among the levels above, since the state at a charge of 0 misses being stable by 0.20 eV where it comes nearest. In that state, with one unpaired electron and 62% of the atoms' spin on one In, one Al, one O and one Sb, it has 2 Al at 1.80 Å and 1 In at 2.67 Å, where Sb had 3 Al at 2.68 Å and 1 In at 2.79 Å, and lies 0.9 Å off the site. Stiff modes rule the phonons' mean energy, so the Huang–Rhys factor is a lower bound. In our tests in GaN, this method's emission peaks were 0.15 to 0.9 eV too low.", "The size correction reaches 1.6 eV, so the energy at a charge of −3 is less sure. Only the nearest neighbours are listed, so longer bonds may be left out."]}, "run_times": {"this_property": ["Our DFT code, r²SCAN single point, 2 runs (8 atoms): 6 s (54 k-points) and 9 s (256 k-points) on 4 vCPUs (AMD EPYC).", "Our DFT code, r²SCAN single point with band energies, 3 runs (8 atoms): from 7 s (54 k-points, bands at 19 k-points) to 7 s (5×5×5 k-mesh, bands at 4 k-points) on 4 vCPUs (AMD EPYC), summing to 21 s.", "Our DFT code, HSE06 single point (8 atoms, 54 k-points): 21 s on 16 vCPUs (AMD EPYC).", "Our DFT code, r²SCAN DFPT Γ-point phonons, permittivity and Born charges with their ground state (8 atoms, 5×5×5 k-mesh, 7×7×7 k-mesh for the density and further k-points of its own for the field's response): 38 s on 16 vCPUs (AMD EPYC).", "pydefect, finite-size charge corrections, 20 runs: 2 s each on 4 vCPUs (AMD EPYC), summing to 40 s.", "Its runs, timed or not, include those on the perfect crystal, and any on an element, but not those behind its hull of competing phases."]}}